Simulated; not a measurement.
{"formula": "BaCaGa4O8", "space_group": "Imm2", "property": "Bader charges", "method": {"name": "r²SCAN, with Bader's analysis of the density", "program": "our DFT code", "known_error": "In our tests on over 100 crystals, our DFT code's and VASP's mean charges of an element differed by 0.01 e in the median, and by about 0.3 e at most, in perchlorates, where our DFT code's match a calculation with all the electrons."}, "notes": ["A Bader charge is not an oxidation state: in a salt it's usually smaller, and in an alloy it also counts how the atoms share the space.", "Our own script averages the atoms' charges, and gives any maximum of the density on a bond between two like atoms of a non-metal or metalloid to those atoms.", "The remaining notes are on the crystal's structure and ground state.", "The gap in r²SCAN is typically 20 to 30% too narrow, by our tests."], "values": {"mean_charges_e": {"Ba": 1.65, "Ca": 1.64, "Ga": 1.9, "O": -1.36}, "mean_basin_volumes_Å3": {"Ba": 24.6, "Ca": 12.2, "Ga": 8.8, "O": 15.4}}, "structure": {"cell": {"a": 8.236, "b": 9.186, "c": 5.158}, "sites": [["Ba", "2a", 0, 0, 0], ["Ca", "2b", 0, 0.5, 0.4208], ["Ga", "8e", 0.2084, 0.3326, 0.9496], ["O", "4c", 0.1925, 0, 0.5633], ["O", "4d", 0, 0.3262, 0.0786], ["O", "8e", 0.2047, 0.3345, 0.5917]], "relaxed_in": "r²SCAN", "starting_structure": "a measured one from the Crystallography Open Database"}, "ground_state": {"method": "r²SCAN", "program": "our DFT code", "energy_above_hull_meV_per_atom": 0, "magnetic_order": "none"}, "run_times": {"this_property": ["Our DFT code, r²SCAN single point with Bader charges (14 atoms, 256 k-points): 17 s on 4 vCPUs (AMD EPYC)."]}}